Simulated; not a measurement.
{"formula": "GaN", "space_group": "P6_3mc", "property": "self-trapping of a carrier as a small polaron", "of": {"carrier": "electron"}, "method": {"name": "r²SCAN supercell at one k-point, searched from several distortions in PBEsol, with the carrier's self-interaction avoided by taking its energy from an orbital of the distorted, neutral cell and its forces from a run with a twentieth of it", "program": "VASP 6.6.1, with our DFT code for the permittivities", "known_error": "In 34 cases in oxides and halides, of which only three were free holes, it agreed with measurement on whether a carrier traps itself."}, "notes": ["A starting distortion around a single atom was calculated for Ga, and for no other element.", "The remaining notes are on the crystal's structure and ground state.", "The gap in r²SCAN is typically 20 to 30% too narrow, by our tests."], "structure": {"cell": {"a": 3.183, "c": 5.183}, "sites": [["Ga", "2b", "1/3", "2/3", 0], ["N", "2b", "1/3", "2/3", 0.3768]], "relaxed_in": "r²SCAN", "starting_structure": "a calculated one from the Materials Project"}, "values": {"trapping_energy_eV": 0.0}, "ground_state": {"method": "r²SCAN", "program": "our DFT code", "energy_above_hull_meV_per_atom": 0, "magnetic_order": "none"}, "notes_on_the_results": {"notes": ["The supercell has 72 atoms, and its images lie 9.5 Å apart. In that cell, at one mean-value k-point, away from Γ, VASP relaxed two starting distortions with PBEsol, in which none bound the electron, and then the likeliest of them with r²SCAN. In r²SCAN, at that k-point, the undistorted cell's lowest empty orbital is 67% on N and 33% on Ga, counting only what lies within spheres about the atoms, which would miss much of it if it is s-like.", "No self-trapped electron was found. From the likeliest starting structure it spread too far to count as localised in both functionals, even when the forces that it exerts on the atoms were artificially increased. So the trapping energy is given as 0. A large polaron, wider than the cell, isn't ruled out."]}, "run_times": {"this_property": ["Our DFT code, r²SCAN single point (4 atoms, 245 k-points): 5 s on 4 vCPUs (AMD EPYC).", "Our DFT code, r²SCAN DFPT Γ-point phonons, permittivity and Born charges with their ground state (4 atoms, 486 k-points, 486-point k-mesh for the density and further k-points of its own for the field's response): 17 s on 4 vCPUs (AMD EPYC)."]}}